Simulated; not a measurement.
{"formula": "NaPaBr6", "space_group": "C2/m", "property": "electric field gradients and quadrupole couplings", "method": {"name": "r²SCAN+rVV10", "program": "dft", "known_error": "In our tests on 74 crystals, 83 quadrupole couplings of various elements lay typically 10% from the measured ones, and within 25% four times in five, though small ones can be far off."}, "notes": ["The gradients are for atoms at rest. Vzz is the tensor's principal value of largest size. A coupling is the size of eQVzz/h, for the isotope's tabulated quadrupole moment Q (Stone, IAEA, INDC(NDS)-0833, 2021). A site's number counts its element's sites in the structure's order. The gradients are calculated with harder PAW data than usual, which can change the gradients at elements other than Pa by about a tenth.", "Spin–orbit coupling is left out, which can move the gradients at and beside Pa. In our tests it moved some heavy elements' by next to nothing, and Bi's in Bi₂Se₃ by over half.", "The remaining notes are on the crystal's structure and ground state.", "Few compounds of Pa have been made, so a missing competing phase is likelier than usual.", "Where empty 5f levels set the gap, that in r²SCAN+rVV10 can be far narrower than a hybrid functional's, and we haven't tested it against measurement.", "With spin–orbit coupling a gap in r²SCAN+rVV10 is usually too narrow, so it needn't be nearer the real one than the gap without."], "caution": "Some of these results are doubtful; see the notes after them.", "structure": {"cell": {"a": 7.053, "b": 11.616, "c": 6.919, "beta": 107.86}, "sites": [["Na", "2a", 0, 0, 0], ["Pa", "2d", 0, 0.5, 0.5], ["Br", "4i", 0.2513, 0, 0.7282], ["Br", "8j", 0.2243, 0.3347, 0.7426]], "relaxed_in": "r²SCAN+rVV10", "starting_structure": "a calculated one from the Alexandria database"}, "values": {"sites": {"Na": {"Vzz_1e21_V_per_m2": 0.43, "asymmetry": 0.73, "isotope": "23Na", "quadrupole_coupling_size_MHz": 1.09, "highest_NQR_line_MHz": 0.593}, "Pa": {"Vzz_1e21_V_per_m2": 1.82, "asymmetry": 0.95, "Vzz_axis": "along b"}, "Br1": {"Vzz_1e21_V_per_m2": 11.9, "asymmetry": 0.03, "isotope": "79Br", "quadrupole_coupling_size_MHz": 88.7, "highest_NQR_line_MHz": 44.4}, "Br2": {"Vzz_1e21_V_per_m2": 8.55, "asymmetry": 0.73, "isotope": "79Br", "quadrupole_coupling_size_MHz": 63.8, "highest_NQR_line_MHz": 34.6}}}, "ground_state": {"method": "r²SCAN+rVV10", "program": "dft", "energy_above_hull_meV_per_atom": 0, "magnetic_order": "none"}, "notes_on_the_results": {"notes": ["Where the asymmetry is near 1, Vzz's sign and axis say little."]}, "run_times": {"this_property": ["r²SCAN+rVV10 single point with electric field gradients (8 atoms, 160 k-points, 800 eV cutoff): 2.7 min on 4 vCPUs (Intel Xeon)."]}}